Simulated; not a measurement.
{"formula": "C19H12BrN3O2", "space_group": "P-1", "property": "Bader charges", "method": {"name": "r²SCAN+rVV10, with Bader's analysis of the density", "program": "our DFT code", "known_error": "In our tests on over 100 crystals, our DFT code's and VASP's mean charges of an element differed by 0.01 e in the median, and by about 0.3 e at most, in perchlorates, where our DFT code's match a calculation with all the electrons."}, "notes": ["Sites are numbered by element in the order of the structure's list, and are given only where an element's atoms differ by 0.05 e or more.", "A Bader charge is not an oxidation state: in a salt it's usually smaller, and in an alloy it also counts how the atoms share the space.", "Our own script averages the atoms' charges, and gives any maximum of the density on a bond between two like atoms of a non-metal or metalloid to those atoms."], "caution": "The crystal's structure or ground state is in some doubt; see the notes after the results.", "structure": {"cell": {"a": 7.445, "b": 9.906, "c": 11.883, "alpha": 70.08, "beta": 76.43, "gamma": 91.21}, "sites": [["C", "2i", 0.0729, 0.1364, 0.3269], ["C", "2i", 0.0845, 0.081, 0.2334], ["C", "2i", 0.1466, 0.5128, 0.138], ["C", "2i", 0.1561, 0.529, 0.2493], ["C", "2i", 0.1673, 0.6313, 0.0299], ["C", "2i", 0.1869, 0.6642, 0.2566], ["C", "2i", 0.1976, 0.0992, 0.4004], ["C", "2i", 0.1988, 0.7678, 0.0354], ["C", "2i", 0.2082, 0.7819, 0.1479], ["C", "2i", 0.2216, 0.9911, 0.2144], ["C", "2i", 0.2357, 0.2005, 0.811], ["C", "2i", 0.2398, -0.0033, 0.9968], ["C", "2i", 0.2698, 0.3449, 0.736], ["C", "2i", 0.274, 0.1519, 0.9275], ["C", "2i", 0.3333, 0.0091, 0.3828], ["C", "2i", 0.3456, 0.9551, 0.2887], ["C", "2i", 0.3411, 0.4425, 0.7791], ["C", "2i", 0.351, 0.2528, 0.9666], ["C", "2i", 0.3832, 0.3982, 0.893], ["H", "2i", 0.0139, 0.8955, 0.8235], ["H", "2i", 0.0331, 0.7951, 0.6551], ["H", "2i", 0.123, 0.4052, 0.1363], ["H", "2i", 0.1376, 0.4341, 0.3322], ["H", "2i", 0.1591, 0.6193, 0.9438], ["H", "2i", 0.1908, 0.6759, 0.3433], ["H", "2i", 0.1814, 0.1232, 0.7781], ["H", "2i", 0.2394, 0.3797, 0.6464], ["H", "2i", 0.3916, 0.2194, 0.0529], ["H", "2i", 0.4289, 0.9823, 0.4406], ["H", "2i", 0.4522, 0.8865, 0.2719], ["H", "2i", 0.4445, 0.4756, 0.9228], ["O", "2i", 0.0638, 0.2331, 0.5169], ["O", "2i", 0.2964, 0.1201, 0.5642], ["N", "2i", 0.1851, 0.1548, 0.5004], ["N", "2i", 0.2216, 0.9016, 0.944], ["N", "2i", 0.2323, 0.9301, 0.1219], ["Br", "2i", 0.3866, 0.6415, 0.678]], "relaxed_in": "r²SCAN+rVV10", "starting_structure": "a measured one from the Crystallography Open Database"}, "values": {"mean_charges_e": {"C": 0.12, "H": 0.09, "O": -0.5, "N": -0.74, "Br": -0.1}, "charges_of_unlike_sites_e": {"C1": 0.0, "C2": -0.01, "C3": -0.04, "C4": -0.03, "C5": -0.03, "C6": 0.01, "C7": 0.22, "C8": 0.46, "C9": 0.33, "C10": 0.37, "C11": -0.02, "C12": 1.03, "C13": 0.03, "C14": 0.0, "C15": 0.02, "C16": 0.02, "C17": -0.12, "C18": -0.02, "C19": 0.03, "H1": 0.14, "H2": 0.12, "H3": 0.04, "H4": 0.07, "H5": 0.06, "H6": 0.08, "H7": 0.1, "H8": 0.09, "H9": 0.07, "H10": 0.12, "H11": 0.11, "H12": 0.07, "N1": 0.35, "N2": -1.25, "N3": -1.34}, "mean_basin_volumes_Å3": {"C": 10.2, "H": 6.3, "O": 16.4, "N": 11.6, "Br": 38.9}}, "ground_state": {"method": "r²SCAN+rVV10", "program": "our DFT code", "energy_above_hull_meV_per_atom": 343, "magnetic_order": "none"}, "notes_on_the_results": {"notes": ["The basins leave out 6% of the cell, where the density is under 0.001 electrons per bohr³.", "The remaining notes are on the crystal's structure and ground state.", "Its volume ends 6% smaller than in the measured structure from which it began. The calculation leaves out thermal and zero-point expansion.", "In our tests on crystals of molecules, so narrow a gap in r²SCAN+rVV10 was typically 25 to 40% narrower than HSE06's, which may itself be too narrow."]}, "run_times": {"this_property": ["Our DFT code, r²SCAN+rVV10 single point with Bader charges (74 atoms, 54 k-points): 63 s on 16 vCPUs (Intel Xeon)."]}}